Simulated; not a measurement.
{"title": "Ta dissolved in RhAl", "series": ["Guests in RhAl, on the Al site", "Guests in RhAl, on the Rh site", "Ta in intermetallic compounds, on a host atom's site"], "method": "Plane-wave PAW DFT in our DFT code, in a neutral periodic cell of the ideal crystal, of fixed size, at 0 K, with no zero-point energy or spin–orbit coupling. The learned potential PET-OMat-S 1.0 proposed starting structures, and gives none of the values. r²SCAN relaxed them with quicker settings: a 2×2×2 k-mesh, a smearing of 0.2 eV, coarser grids, larger cores for a host's late metals, and plane waves that fade out around 390 eV. r²SCAN's energies are single points at those structures, on a 8×8×8 mesh (interpolated from a coarser one) with that cutoff at 450 eV and a search for lower electronic and magnetic states, and are extrapolated from a smearing of 0.1 eV to none. PBEsol, RPBE and optB86b-vdW gave single points on the coarse mesh, with spin only where r²SCAN has moments and with those structures stretched to each one's own lattice, and take r²SCAN's correction for the mesh. Tantalum has 13 valence electrons.", "definitions": "A solution energy is that of putting one guest atom in the crystal, and is positive where that costs energy. The guest comes from body-centred cubic Ta. A removed host atom goes to a reservoir at either of two limits. Each is where the host meets that pure element (face-centred cubic Rh; face-centred cubic Al) or, if that comes first, where the other element's vacancies cost nothing. Each method has its own limits, which are named as in r²SCAN. These are outer bounds, which ignore antisites, the host's other compounds and any that the guest would form. A relaxation volume is by how much the defect would swell a free crystal, from the cell's pressure. The strain energy is roughly what that swelling would take off the solution energy, and hasn't been taken off. A route's highest saddle includes the making of any vacancy, and so is its activation energy in equilibrium, along its easiest direction. Routes and sites that aren't listed aren't compared, and may be lower.", "known_errors": "These solution energies haven't been checked against measurements. In compounds, activation energies were on average 51% off the measured ones, and 9 of 10 were too high. That misses our mark for the values. In tests, a final mesh 1.6 times as dense moved 9 solution energies by 0.03 eV on average (0.9% of their size, and 0.06 eV at most). Cells of twice the size moved 15 solution energies by 0.05 eV on average (1.4% of their size, and 0.19 eV at most). VASP in our DFT code's place moved 9 solution energies by 0.01 eV on average (0.3% of their size, and 0.03 eV at most).", "doubts": ["Some of these results are doubtful; see the notes after them."], "host": {"name": "RhAl", "structure": "CsCl type", "space_group": "Pm-3m (221)", "r²SCAN lattice constants, Å": [2.979, 2.979, 2.979], "r²SCAN bulk modulus, GPa": 213, "supercell": "108 sites, at least 12.64 Å from their images", "formation energy, eV per atom": {"r²SCAN": -1.16, "PBEsol": -1.09, "RPBE": -1.06, "optB86b-vdW": -1.07}, "r²SCAN mean Bader charges, e": {"Rh": -2.15, "Al": 2.15}, "r²SCAN chemical potentials, in eV from the pure elements'": {"Rh-rich (where Al vacancies cost nothing)": {"Rh": -0.2, "Al": -2.13}, "Al-rich (where Rh vacancies cost nothing)": {"Rh": -1.98, "Al": -0.34}}}, "sites": {"on the Rh site": {"solution energy, eV": {"against pure Rh": {"r²SCAN": 3.54, "PBEsol": 3.39, "RPBE": 3.25, "optB86b-vdW": 3.3}, "Rh-rich (where Al vacancies cost nothing)": {"r²SCAN": 3.34, "PBEsol": 3.39, "RPBE": 3.01, "optB86b-vdW": 3.18}, "Al-rich (where Rh vacancies cost nothing)": {"r²SCAN": 1.56, "PBEsol": 1.45, "RPBE": 1.42, "optB86b-vdW": 1.45}}, "agreement": "r²SCAN, PBEsol, RPBE and optB86b-vdW put its value against pure Rh from 3.25 to 3.54 eV, a spread of 8% of r²SCAN's value.", "in r²SCAN": {"guest's nearest atoms' distances, Å": {"Al": [2.65, 2.65, 2.65, 2.65, 2.65, 2.65, 2.65, 2.65], "Rh": [3.0, 3.0, 3.0, 3.0, 3.01, 3.01]}, "guest's Bader charge, e": -0.87, "guest's Bader volume, Å³": 20.5, "guest's moment, μB": 1.08, "relaxation volume, Å³": 7.5, "guest's moment in the other methods, μB": {"PBEsol": 0.0, "RPBE": 0.0, "optB86b-vdW": 0.0}, "those distances in the perfect crystal, Å": {"Al": [2.58, 2.58, 2.58, 2.58, 2.58, 2.58, 2.58, 2.58], "Rh": [2.98, 2.98, 2.98, 2.98, 2.98, 2.98]}, "guest's distance from the site, Å": 0.0, "largest move of a host atom, Å": 0.07, "strain energy of the fixed cell, eV": 0.03, "atoms around the guest (x y z from it, Å)": "Al 1.53 1.53 1.53; Al 1.53 -1.53 1.53; Al 1.53 -1.53 -1.53; Al -1.53 -1.53 1.53; Al -1.53 1.53 1.53; Al -1.53 -1.53 -1.53; Al 1.53 1.53 -1.53; Al -1.53 1.53 -1.53; Rh 3.00 0.00 0.00; Rh 0.00 -3.00 0.00; Rh 0.00 3.00 0.00; Rh -3.00 0.00 0.00; Rh 0.00 0.00 3.01; Rh 0.00 0.00 -3.01"}}, "on the Al site": {"solution energy, eV": {"against pure Al": {"r²SCAN": 1.96, "PBEsol": 1.88, "RPBE": 1.76, "optB86b-vdW": 1.85}, "Rh-rich (where Al vacancies cost nothing)": {"r²SCAN": -0.17, "PBEsol": -0.3, "RPBE": -0.13, "optB86b-vdW": -0.17}, "Al-rich (where Rh vacancies cost nothing)": {"r²SCAN": 1.61, "PBEsol": 1.64, "RPBE": 1.46, "optB86b-vdW": 1.56}}, "agreement": "r²SCAN, PBEsol, RPBE and optB86b-vdW put its value against pure Al from 1.76 to 1.96 eV, a spread of 10% of r²SCAN's value.", "in r²SCAN": {"guest's nearest atoms' distances, Å": {"Rh": [2.61, 2.61, 2.61, 2.61, 2.61, 2.61, 2.61, 2.61], "Al": [3.01, 3.01, 3.01, 3.01, 3.01, 3.01]}, "guest's Bader charge, e": 1.52, "guest's Bader volume, Å³": 11.8, "guest's moment, μB": 0.0, "relaxation volume, Å³": 7.6, "those distances in the perfect crystal, Å": {"Rh": [2.58, 2.58, 2.58, 2.58, 2.58, 2.58, 2.58, 2.58], "Al": [2.98, 2.98, 2.98, 2.98, 2.98, 2.98]}, "guest's distance from the site, Å": 0.0, "largest move of a host atom, Å": 0.04, "strain energy of the fixed cell, eV": 0.03, "atoms around the guest (x y z from it, Å)": "Rh 1.51 -1.51 1.50; Rh 1.51 1.51 1.50; Rh 1.51 -1.51 -1.50; Rh -1.51 -1.51 -1.50; Rh 1.51 1.51 -1.50; Rh -1.51 -1.51 1.50; Rh -1.51 1.51 -1.50; Rh -1.51 1.51 1.50; Al 0.00 0.00 3.01; Al 0.00 0.00 -3.01; Al 3.01 0.00 0.00; Al 0.00 3.01 0.00; Al 0.00 -3.01 0.00; Al -3.01 0.00 0.00"}}}, "compared": {"Rh-rich (where Al vacancies cost nothing)": {"lowest of these sites": {"r²SCAN": "Al site", "PBEsol": "Al site", "RPBE": "Al site", "optB86b-vdW": "Al site"}, "each route's highest saddle over the guest on its lowest site, or in a pair with a vacancy where that lies lower, eV": {"by Rh vacancies": {"r²SCAN": 9.07, "PBEsol": 9.26, "RPBE": 8.01, "optB86b-vdW": 8.54}, "by Al vacancies": {"r²SCAN": 3.48, "PBEsol": 3.38, "RPBE": 3.1, "optB86b-vdW": 3.24}}, "such a pair's depth under the lowest site, with its vacancy paid for and with no clusters, eV": {"on Al sites": {"r²SCAN": 0.24, "PBEsol": 0.18, "RPBE": 0.17, "optB86b-vdW": 0.19}}, "lowest of these routes": {"r²SCAN": "by Al vacancies", "PBEsol": "by Al vacancies", "RPBE": "by Al vacancies", "optB86b-vdW": "by Al vacancies"}}, "Al-rich (where Rh vacancies cost nothing)": {"lowest of these sites": {"r²SCAN": "Rh site", "PBEsol": "Rh site", "RPBE": "Rh site", "optB86b-vdW": "Rh site"}, "each route's highest saddle over the guest on its lowest site, or in a pair with a vacancy where that lies lower, eV": {"by Rh vacancies": {"r²SCAN": 3.69, "PBEsol": 3.61, "RPBE": 3.24, "optB86b-vdW": 3.4}, "by Al vacancies": {"r²SCAN": 5.23, "PBEsol": 5.47, "RPBE": 4.69, "optB86b-vdW": 5.02}}, "such a pair's depth under the lowest site, with its vacancy paid for and with no clusters, eV": {"on Rh sites": {"r²SCAN": 0.16, "PBEsol": 0.15, "RPBE": 0.13, "optB86b-vdW": 0.13}}, "lowest of these routes": {"r²SCAN": "by Rh vacancies", "PBEsol": "by Rh vacancies", "RPBE": "by Rh vacancies", "optB86b-vdW": "by Rh vacancies"}}}, "notes_on_the_results": {"doubts": ["The route by Rh vacancies has doubts, which its own record lists."]}, "run_times": ["r²SCAN relaxation of the perfect supercell, in our DFT code (108 atoms): 87 s on 16 vCPUs (AMD EPYC).", "r²SCAN single points at the full cutoff, on the fine mesh with a search for lower electronic states, and on the coarse mesh, in our DFT code, 3 runs (108 atoms): 33 to 45 s each on one H100.", "single points in PBEsol, RPBE, optB86b-vdW, in our DFT code, 3 runs (108 atoms): 10 to 25 s each on one H100.", "relaxations of a reference crystal or molecule in each functional, in our DFT code, 8 runs (1 to 2 atoms): 5 to 16 s each on 8 vCPUs (AMD EPYC).", "a search for single sites' forms with the learned potential PET-OMat-S 1.0, which only proposes structures, 2 runs (108 atoms): 65 to 67 s each on 4 vCPUs (AMD EPYC).", "r²SCAN relaxations of one site, in our DFT code, 2 runs (108 atoms): 106 to 203 s each on 8 vCPUs (AMD EPYC 9755)."]}